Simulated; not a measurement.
{"formula": "Sr2MnPdO6", "space_group": "R-3", "property": "lattice thermal conductivity", "of": {"temperature_K": 300}, "method": {"name": "the phonons' Boltzmann equation with three-phonon, four-phonon and isotope scattering but none by spins, and wave-like tunnelling between branches, on forces from r²SCAN+U", "program": "The DFT code, phono3py 4.13 and FourPhonon 1.3, with our own scripts for the force constants", "known_error": "In our tests near 300 K, some in PBEsol, crystals that were too anharmonic for this method or had imaginary modes came out at 0.3 to 4 times the measured value."}, "notes": ["The crystal is taken as perfectly ordered, and any mixing of its elements on one kind of site, as in a solid solution, would usually lower the conductivity, and greatly if their masses differ widely.", "The forces are those of the ferromagnetic state that was calculated, at 0 K. Heat that the spins carry is left out, and so is their scattering of phonons. That scattering would lower the lattice's part, above all where the spins are disordered. In our test at 300 K, MnF₂, MnO and MnTe, and NiO and Fe₂O₃ with a U, came out at 0.7 to 1.4 times their measured conductivities, but Cr₂O₃ at 3.4 times.", "Wavevectors q are in the reciprocal axes of the conventional cell.", "The remaining notes are on the crystal's structure and ground state.", "In our tests on oxides, the gap in r²SCAN with a U missed measured ones by 0.5 eV on average, and was about as often too wide as too narrow.", "r²SCAN+U can choose the wrong magnetic order, or give one to a crystal that really has none."], "caution": "Some of these results are doubtful; see the notes after them.", "values": {"conductivity_W_per_m_K": null}, "structure": {"cell": {"a": 5.54, "c": 13.202}, "sites": [["Sr", "6c", 0, 0, 0.2501], ["Mn", "3a", 0, 0, 0], ["Pd", "3b", 0, 0, 0.5], ["O", "18f", 0.0092, 0.4493, 0.7482]], "relaxed_in": "r²SCAN+U (U = 1.7 eV on Mn)", "starting_structure": "a calculated one from the Alexandria database"}, "ground_state": {"method": "r²SCAN+U", "program": "dft", "energy_above_hull_meV_per_atom": 64, "magnetic_order": "ferromagnetic"}, "notes_on_the_results": {"notes": ["The conductivity isn't settled, since at 300 K the calculated widths of its phonons are on average 8.7% of their frequencies, and we trust this perturbation theory only up to 8%. Without four-phonon scattering, whose calculated rates are unsure once they are so high, the mean width would be 5.3%. The fitted force constants give no imaginary phonon.", "The solution itself came to 1.40 W/(m K), as a mean over directions. That and the figures below may be far off, and count as no values. In our tests, crystals that were too anharmonic mostly came out at 0.4 to 0.9 times their measured conductivities, but CuI at 4 times. The force constants were fitted to the forces in 142 randomly displaced supercells, without the long-range forces of Born charges, for which the crystal's gap in r²SCAN+U is too narrow.", "By direction, the solution came to 1.42 W/(m K) in the plane of a and b, and 1.38 along c.", "The heat capacity is 2.90 MJ/(m³ K). In displacements as large as classical thermal motion's, the cubic forces are 19% of the harmonic ones. The strongest bonds set that figure, which says little of a loosely held atom. Over all the modes, most of which carry little heat, the phonons' widths are on average 8.7% of their frequencies, and would be 5.3% without four-phonon scattering. Four-phonon collisions make 29% of the scattering of those that carry the heat.", "Half of the heat is carried by phonons below 127 cm⁻¹, and nine tenths below 518, in a spectrum that reaches 667 and whose widest gap runs from 432 to 489. Half is carried by free paths of over 1.0 nm, in modes that hold 6.7% of the heat capacity. Half is carried by phonons that are faster than 2.4 km/s, and half by those that live longer than 0.49 ps. These medians follow whichever modes still carry the heat, so more scattering can raise them.", "By frequency, in steps of 100 cm⁻¹ from zero, the shares of the heat are 42, 21, 17, 6, 3 and 11%, with 1% above 600. By branch, counted from the lowest at each wavevector, the first 6 carry 11, 24, 11, 2, 2 and 1%, and the other 24 together 48%.", "These are the 8 modes with the largest shares of the heat on this mesh of 1,215 wavevectors, each with its number of equivalent wavevectors, its frequency, speed and lifetime, and their joint share: branch 3 at q = (1/9, 0, 0), ×6, 47 cm⁻¹, 5.9 km/s, 1.0 ps, 1.6%; branch 3 at q = (1/9, 0, 1/5), ×6, 62 cm⁻¹, 6.3 km/s, 1.1 ps, 1.5%; branch 2 at q = (1/9, 0, 0), ×6, 26 cm⁻¹, 3.6 km/s, 2.6 ps, 1.5%; branch 2 at q = (0, 1/9, 1/5), ×6, 34 cm⁻¹, 3.8 km/s, 2.5 ps, 1.2%; branch 1 at q = (0, 1/9, 1/5), ×6, 32 cm⁻¹, 3.7 km/s, 2.6 ps, 1.2%; branch 1 at q = (1/9, 0, 0), ×6, 23 cm⁻¹, 3.9 km/s, 1.7 ps, 1.1%; branch 3 at q = (0, 0, 1/5), ×2, 34 cm⁻¹, 6.6 km/s, 2.1 ps, 0.8%; branch 2 at q = (1/9, 1/9, 0), ×6, 49 cm⁻¹, 3.5 km/s, 2.3 ps, 0.8%. The modes nearest Γ also stand for the longer waves that the mesh misses, so their shares, and those of the lowest frequencies, depend on the mesh. The four-phonon rates are sampled at random, so the lifetime and share of a mode that is scattered mostly that way can be far off.", "It would be 33% higher without four-phonon scattering, the same with one isotope of each element, and 1% lower by relaxation times, which treat every collision as resisting the flow. Tunnelling between modes gives 40% of it, or 0.57 W/(m K), which is left out of the shares of the heat above. Our own correction for the longest sound waves, which phono3py's mesh samples poorly, gives 3% of the conductivity. In grains of 100 nm, whose walls scatter every phonon, it is 1.38 W/(m K), or 99% as much. That includes 0.57 W/(m K) of tunnelling, which was calculated again with the walls' scattering added to the modes' widths. Of the heat in those grains, tunnelling aside, half is carried below 131 cm⁻¹ and nine tenths below 519, and the lowest three branches carry 45%. With tunnelling, the conductivity within such a grain is 1.40 W/(m K) along a, 1.40 along b and 1.35 along c. Tunnelling isn't calculated again for the mean values without four-phonon scattering and with one isotope of each element, but is held at 0.57 W/(m K).", "By the fitted force constants, the lowest optical mode at Γ is 78 cm⁻¹, with 91% of its kinetic energy on O; and the lowest mode of the waves that double the cell, at q = (0, 1/2, 1), is 72 cm⁻¹, with 61% of its kinetic energy on O and 39% on Sr. A mode can be low because its atoms are heavy, so these shares needn't show which atom is held most loosely.", "At 300 K its phonons are strongly damped. Heat then also shifts their frequencies, which is left out, and can change the value by a third or more.", "A separate calculation of its harmonic spectrum, by frozen waves, found no imaginary mode at its own wavevectors."]}, "run_times": {"this_property": ["Drawing of randomly displaced supercells: 2 s on 4 vCPUs (AMD EPYC).", "r²SCAN+U single point, 146 runs (spin-polarised): from 19 s (30 atoms, 50 k-points) to 3.8 min (50 atoms, 98 k-points) on 16 vCPUs, summing to 3.0 h.", "phono3py and FourPhonon, phonon Boltzmann transport with three-phonon scattering and randomly sampled four-phonon processes, after a fit of force constants to given forces (10 atoms, 1,215 three-phonon q-points): 4.5 min on 16 vCPUs (AMD EPYC).", "Together these used 50 vCPU-hours."]}}